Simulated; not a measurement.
{"formula": "SrBi2Te4", "space_group": "R-3m", "property": "infrared spectrum", "method": {"name": "r²SCAN+rVV10, from the harmonic vibrations at Γ and the Born charges, with the response to a field in r²SCAN", "program": "dft", "known_error": "In our tests of r²SCAN on 200 measured infrared and Raman lines of 41 crystals, half of the frequencies were within 1.6% and nine in ten within 7%, soft ones worst, but no intensity was compared with a measurement."}, "notes": ["By symmetry, the optical modes are 3A1g + 3Eg, seen in Raman spectra alone; and 3A2u + 3Eu, seen in infrared spectra alone.", "Only a few kinds of bond are examined in naming a mode's motion, so it may also stretch others.", "The lines are at their harmonic, transverse frequencies. Stability away from Γ wasn't calculated. Intensities are areas, averaged over directions and for a mole of the formula as it's written. A relative one has the largest as 100, and is null where symmetry forbids the line. Brackets give the direction of the field that is absorbed. Only the main shares of the kinetic energy are given.", "The remaining notes are on the crystal's structure and ground state.", "Without spin–orbit coupling, the gap in r²SCAN+rVV10 of a compound of Pb, Bi or Po can be far wider than the real one, as it is in PbTe and Bi₂Te₃.", "With spin–orbit coupling a gap in r²SCAN+rVV10 is usually too narrow, so it needn't be nearer the real one than the gap without."], "caution": "Some of these results are doubtful; see the notes after them.", "values": {"infrared_active_lines": 6, "strongest_line_cm-1": 98, "its_intensity_km_per_mol": 884, "total_intensity_km_per_mol": 2049, "highest_polar_longitudinal_frequency_cm-1": 169, "lines": [{"frequency_cm-1": 27, "symmetry": "Eg", "relative_intensity": null, "raman_active": true, "kinetic_energy": "Bi 69%, Te 31%"}, {"frequency_cm-1": 44, "symmetry": "A1g", "relative_intensity": null, "raman_active": true, "kinetic_energy": "Bi 53%, Te 47%"}, {"frequency_cm-1": 52, "symmetry": "Eu (⊥ c)", "relative_intensity": 61, "raman_active": false, "kinetic_energy": "Te 39%, Bi 38%, Sr 23%"}, {"frequency_cm-1": 84, "symmetry": "Eg", "relative_intensity": null, "raman_active": true, "kinetic_energy": "Te 85%", "motion": "stretches Bi–Te"}, {"frequency_cm-1": 87, "symmetry": "A2u (∥ c)", "relative_intensity": 5, "raman_active": false, "kinetic_energy": "Te 73%"}, {"frequency_cm-1": 98, "symmetry": "Eu (⊥ c)", "relative_intensity": 100, "raman_active": false, "kinetic_energy": "Te 67%, Bi 20%", "motion": "stretches Bi–Te"}, {"frequency_cm-1": 108, "symmetry": "Eg", "relative_intensity": null, "raman_active": true, "kinetic_energy": "Te 84%, Bi 16%", "motion": "stretches Bi–Te"}, {"frequency_cm-1": 117, "symmetry": "A1g", "relative_intensity": null, "raman_active": true, "kinetic_energy": "Te 100%"}, {"frequency_cm-1": 119, "symmetry": "Eu (⊥ c)", "relative_intensity": 22, "raman_active": false, "kinetic_energy": "Sr 56%, Te 44%"}, {"frequency_cm-1": 136, "symmetry": "A2u (∥ c)", "relative_intensity": 26, "raman_active": false, "kinetic_energy": "Te 51%, Bi 34%", "motion": "stretches Bi–Te"}, {"frequency_cm-1": 145, "symmetry": "A1g", "relative_intensity": null, "raman_active": true, "kinetic_energy": "Te 53%, Bi 47%", "motion": "stretches Bi–Te"}, {"frequency_cm-1": 149, "symmetry": "A2u (∥ c)", "relative_intensity": 19, "raman_active": false, "kinetic_energy": "Sr 62%, Te 26%"}]}, "structure": {"cell": {"a": 4.482, "c": 43.178}, "sites": [["Sr", "3a", 0, 0, 0], ["Bi", "6c", 0, 0, 0.4273], ["Te", "6c", 0, 0, 0.1322], ["Te", "6c", 0, 0, 0.2864]], "relaxed_in": "r²SCAN+rVV10", "starting_structure": "a calculated one, made by putting other elements into a structure from the Materials Project or the Crystallography Open Database and relaxing it with the learned potential PET-OMat"}, "ground_state": {"method": "r²SCAN+rVV10", "program": "dft", "energy_above_hull_meV_per_atom": 39, "magnetic_order": "none"}, "notes_on_the_results": {"notes": ["The Born charges, as means over directions and each element's atoms, are 2.77 for Sr, 4.82 for Bi and −3.10 for Te. A line's dipole needn't follow from the mean Born charges, since their principal values run from 2.11 to 4.07 for Sr, from 2.13 to 6.16 for Bi and from −3.93 to −0.48 for Te.", "Spin–orbit coupling closes the gap in r²SCAN+rVV10, so these values, which leave it out, may be far off."]}, "run_times": {"this_property": ["r²SCAN+rVV10 finite-difference Γ-point phonons with their ground state (7 atoms, 98 k-points): 3.0 min on 4 vCPUs (Intel Xeon Platinum 8259CL).", "r²SCAN DFPT permittivity and Born charges with their ground state (7 atoms, 98 k-points, 392-point k-mesh for the density and further k-points of its own for the field's response): 3.9 min on 4 vCPUs (Intel Xeon 6975P-C).", "Together these used 28 vCPU-minutes."]}}